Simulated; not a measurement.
{"formula": "MgBi2", "space_group": "C2/m", "property": "electric field gradients and quadrupole couplings", "method": {"name": "r²SCAN+rVV10", "program": "dft", "known_error": "In our tests on 74 crystals, 83 quadrupole couplings of various elements lay typically 10% from the measured ones, and within 25% four times in five, though small ones can be far off."}, "notes": ["The gradients are for atoms at rest. Vzz is the tensor's principal value of largest size. A coupling is the size of eQVzz/h, for the isotope's tabulated quadrupole moment Q (Stone, IAEA, INDC(NDS)-0833, 2021, and for Bi arXiv:2503.19488). A site's number counts its element's sites in the structure's order. The gradients are calculated with harder PAW data than usual, which can change the gradients at elements other than Bi by about a tenth.", "Spin–orbit coupling is left out, which can move the gradients at and beside Bi. In our tests it moved some heavy elements' by next to nothing, and Bi's in Bi₂Se₃ by over half."], "caution": "Some of these results are doubtful; see the notes after them.", "values": {"sites": {"Mg": {"Vzz_1e21_V_per_m2": 1.02, "asymmetry": 0.94, "isotope": "25Mg", "quadrupole_coupling_size_MHz": 4.88, "highest_NQR_line_MHz": 1.31}, "Bi1": {"Vzz_1e21_V_per_m2": -75.3, "asymmetry": 0.02, "Vzz_axis": "at 37° to its shortest bond (to Mg)", "isotope": "209Bi", "quadrupole_coupling_size_MHz": 768, "highest_NQR_line_MHz": 128}, "Bi2": {"Vzz_1e21_V_per_m2": -47.6, "asymmetry": 0.14, "Vzz_axis": "at 36° to its shortest bond (to Mg)", "isotope": "209Bi", "quadrupole_coupling_size_MHz": 485, "highest_NQR_line_MHz": 80.7}}}, "structure": {"cell": {"a": 13.756, "b": 3.518, "c": 7.697, "beta": 108.8}, "sites": [["Mg", "4i", 0.2102, 0, 0.1531], ["Bi", "4i", 0.1572, 0, 0.5212], ["Bi", "4i", 0.4382, 0, 0.1408]], "relaxed_in": "r²SCAN+rVV10", "starting_structure": "a calculated one from the Materials Project"}, "ground_state": {"method": "r²SCAN+rVV10", "program": "dft", "energy_above_hull_meV_per_atom": 147, "magnetic_order": "none"}, "notes_on_the_results": {"notes": ["By Löwdin's projections, Bi1's p orbital along the axis of Vzz holds 1.48 electrons, and the two across it 1.00 each on average; Bi2's p orbital along the axis of Vzz holds 1.44 electrons, and the two across it 1.09 each on average. These counts move charge from anions to cations, so they compare only between sites with like neighbours, and to about 0.03 electron. In our tests such counts followed large changes of a gradient, but not always those of about 10%.", "At Mg, a coarser mesh of k-points may change the gradient by up to a quarter, or by 0.04 × 10²¹ V/m² where it is small.", "Where the asymmetry is near 1, Vzz's sign and axis say little.", "The remaining notes are on the crystal's structure and ground state.", "Another structure of this formula, one from the Materials Project in space group C2/m too but with its atoms arranged differently, lies 36 meV per atom below the crystal."]}, "run_times": {"this_property": ["r²SCAN+rVV10 single point with electric field gradients, 2 runs (6 atoms, 800 eV cutoff): 36 s (1,120 k-points) and 53 s (2,304 k-points) on 16 vCPUs (AMD EPYC).", "r²SCAN+rVV10 single point (6 atoms, 525 k-points): 13 s on 16 vCPUs (AMD EPYC).", "Together these used 27 vCPU-minutes."]}}